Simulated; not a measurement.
{"material": "HfO2 with Al on 18.8% of the cation sites and compensating vacancies on 4.69% of the O sites, stress-free", "series": ["Fluorite oxides with 6 Al on cation sites and 3 anion vacancies, in a cell of 32 formula units, stress-free: the host changes", "HfO2 with 2n Al on cation sites and n anion vacancies, in a cell of 32 formula units, stress-free: the number n changes", "HfO2 with 6 X on cation sites and 3 anion vacancies, in a cell of 32 formula units, stress-free: the element X changes"], "method": "Plane-wave PAW DFT in our DFT code, with static nuclei, in a neutral periodic cell of 32 formula units, Hf26Al6O61. Structures were searched with the learned potential PET-MAD, which also proposed the steps, and relaxed on r²SCAN+rVV10's forces at the k-point (¼, ¼, ¼). Values in r²SCAN, PBEsol and LDA are each relaxed again in that functional, on its own lattice, and HSE06's are single points on the r²SCAN+rVV10 structures. Energies, gaps and charges are taken on four k-points that include Γ, after a search for lower electronic states, which also tries spin in the main method, and in the others if the gap is narrow. A gap is between the last filled and the first empty level there, a defect's included. The smooth cutoff is centred at 570 eV, or 510 eV in HSE06. The cell's edges are free and its angles held, but for the monoclinic phase's own. The polar phase's long axis is a, its polar and spacer layers alternate along b, and its polar axis is c. Space groups are those of the pure oxides. Each phase was tested for a plateau by relaxing its atoms further, towards 0.001 eV/Å, and then its cell if they moved, and any fall of over 0.5 meV per formula unit was kept. The cations are in one fixed quasi-random arrangement. Coordinations are Hoppe's effective ones, with their weighted bond lengths. PET-MAD tried each compensating vacancy or guest anion on each site in turn, separately in each stress-free phase. With several such vacancies that reaches only a few of their arrangements, so a phase's lowest one may lie several to tens of meV per formula unit under the one that is given. The search for the tetragonal phase leans against forms in which Hf and Zr lose their eighth bond, and of two searches for a sevenfold phase, one that keeps it whole is preferred to one that half collapses. Two cells' levels are lined up by the mean electrostatic potential at their O atoms. There is no vibrational, surface or interface energy.", "known_errors": ["The checks against measurements give mean differences, for r²SCAN+rVV10 unless another method is named. Our marks were set beforehand. A value's is in brackets, and changes between compositions or stresses have to be within 50% of their size, with 80% going the right way.", "The polar phase's lattice constants, against measured ones of HfO2 with Ce, Y or Zr and of ZrO2: 0.6% off on 16 values (mark 1%). This met our marks.", "The HSE06 gap, against a film of Hf0.5Zr0.5O2: 6% too high on 1 value (mark 10%). This met our marks.", "The tetragonal phase's energy over the monoclinic's at 0 K, against the heats of that change in hot HfO2 and ZrO2: 28% too high on 2 values (mark 30%); the change is 98% off. This missed our marks.", "Whether the dopants with which one lab found a high remanent polarisation (Y, La, Sr, Ba, Nd, Sm and Er) favour polar over monoclinic HfO2, at 6.25%, more than those with a low one (Al, Ga, In, Mg, Co and Ni): 42 of 42 pairs go the right way. This met our marks. The order within either group wasn't tested.", "Which way HfO2's phases move with more Y, Sr, Ba, Mg or Ce, against experiment: 5 of 6 go the right way. This met our marks. The wrong one is Mg's.", "Other dopants weren't checked, nor the effects of vacancies or strain.", "VASP's r²SCAN+rVV10 differs by 6% on 23 energies (of 36 meV per formula unit on average).", "In undoped crystals, on 33 energies (of 47 meV per formula unit on average), the differences from the RPA are 6% for r²SCAN+rVV10, 33% for r²SCAN, 13% for PBEsol, 35% for LDA and 50% for HSE06.", "A doped cell's stress-free phases are searched twice, the second time harder. So a lower form may remain.", "Another quasi-random arrangement of the dopants changed 84 energies between phases by 24% on average, and 28 meV per formula unit at most."], "doubts": ["Some of these results are doubtful; see the notes after them."], "energy_over_the_polar_phase_meV_per_formula_unit": {"monoclinic (P2₁/c)": {"r²SCAN+rVV10": -79.9, "r²SCAN": -92.1, "PBEsol": -90.3, "LDA": -82.2, "HSE06": -101.7, "methods_agree_on_the_sign": "yes"}, "antipolar orthorhombic (Pbca)": {"r²SCAN+rVV10": -11.6, "r²SCAN": -8.4, "PBEsol": -8.7, "LDA": -11.1, "HSE06": -7.7, "methods_agree_on_the_sign": "yes"}, "tetragonal (P4₂/nmc)": {"r²SCAN+rVV10": -76.6, "r²SCAN": -75.1, "PBEsol": -73.3, "LDA": -78.5, "HSE06": -79.0, "methods_agree_on_the_sign": "yes"}, "non-polar orthorhombic (Pbcn)": {"r²SCAN+rVV10": -1.1, "r²SCAN": -32.4, "PBEsol": 0.6, "HSE06": -48.9, "methods_agree_on_the_sign": "too close to tell among these, but there is no value in LDA"}}, "lowest_of_these": {"r²SCAN+rVV10": "monoclinic", "r²SCAN": "monoclinic", "PBEsol": "monoclinic", "LDA": "monoclinic", "HSE06": "monoclinic"}, "r²SCAN+rVV10_over_the_polar_phase_in_two_other_quasi_random_arrangements_searched_once_meV_per_formula_unit": [{"monoclinic": -69.6, "antipolar": 27.3, "tetragonal": -21.0, "Pbcn": 35.1}, {"monoclinic": -40.5, "antipolar": -4.6, "tetragonal": -31.8}], "changes": {"from": "HfO2, stress-free", "the monoclinic (P2₁/c) phase's energy over the polar phase's, in meV per formula unit": {"r²SCAN+rVV10": -35.7, "r²SCAN": -30.4, "PBEsol": -29.5, "LDA": -32.6, "HSE06": -32.4, "methods_agree_on_the_sign": "yes"}, "the antipolar orthorhombic (Pbca) phase's energy over the polar phase's, in meV per formula unit": {"r²SCAN+rVV10": 8.2, "r²SCAN": 7.6, "PBEsol": 8.0, "LDA": 7.5, "HSE06": 5.7, "methods_agree_on_the_sign": "yes"}, "the tetragonal (P4₂/nmc) phase's energy over the polar phase's, in meV per formula unit": {"r²SCAN+rVV10": -157.9, "r²SCAN": -157.8, "PBEsol": -148.6, "LDA": -146.8, "HSE06": -156.2, "methods_agree_on_the_sign": "yes"}, "the non-polar orthorhombic (Pbcn) phase's energy over the polar phase's, in meV per formula unit": {"r²SCAN+rVV10": -67.0, "r²SCAN": -52.8, "PBEsol": -62.0, "HSE06": -44.8, "methods_agree_on_the_sign": "yes among these, but there is no value in LDA"}, "the polar phase's gap, in eV": {"r²SCAN+rVV10": -0.56, "r²SCAN": -0.5, "PBEsol": -0.49, "LDA": -0.49, "HSE06": -0.61, "methods_agree_on_the_sign": "yes"}, "the polar phase's last filled and first empty levels, in eV": {"HSE06": [0.09, -0.52]}}, "phases": {"polar orthorhombic (Pca2₁)": {"search": "PET-MAD relaxed 523 starts, of which 114 kept this phase, and r²SCAN+rVV10 refined 10.", "r²SCAN+rVV10": {"a_b_c_A": [5.203, 4.953, 5.017], "volume_per_cation_site_A3": 32.32, "by_element": {"Al": {"coordination": 4.7, "bond_A": 1.876, "bader_charge_e": 2.59}, "Hf": {"coordination": 6.3, "bond_A": 2.107, "bader_charge_e": 2.72}, "O": {"coordination": 3.0, "bond_A": 2.054, "bader_charge_e": -1.41}}, "mean_anion_shifts_from_fluorite_A": {"tetragonal_along_a": 0.356, "polar_along_c": 0.167, "antipolar_along_c": 0.257}, "rms_shift_from_the_pure_phase_A": 0.3}, "r²SCAN": {"a_b_c_A": [5.239, 4.961, 5.037]}, "PBEsol": {"a_b_c_A": [5.196, 4.957, 5.016]}, "LDA": {"a_b_c_A": [5.135, 4.918, 4.969]}, "gap_eV": {"r²SCAN+rVV10": 4.42, "r²SCAN": 4.48, "PBEsol": 3.89, "LDA": 3.88, "HSE06": 5.53}, "lowest_sites_found": [{"what": "anion vacancy", "bonded_sites": ["Al", "Hf", "Hf"], "nearest_dopant_A": 2.1, "nearest_vacancy_A": 6.8}, {"what": "anion vacancy", "bonded_sites": ["Al", "Al", "Hf"], "nearest_dopant_A": 2.0, "nearest_vacancy_A": 3.1}, {"what": "anion vacancy", "bonded_sites": ["Al", "Al", "Hf", "Hf"], "nearest_dopant_A": 2.1, "nearest_vacancy_A": 3.1}]}, "monoclinic (P2₁/c)": {"search": "PET-MAD relaxed 235 starts, of which 220 kept this phase, and r²SCAN+rVV10 refined 15.", "r²SCAN+rVV10": {"a_b_c_A": [5.246, 5.063, 5.074], "angles_deg": [90.0, 90.0, 99.5], "volume_per_cation_site_A3": 33.23, "by_element": {"Al": {"coordination": 5.0, "bond_A": 1.891, "bader_charge_e": 2.59}, "Hf": {"coordination": 6.4, "bond_A": 2.107, "bader_charge_e": 2.71}, "O": {"coordination": 3.1, "bond_A": 2.058, "bader_charge_e": -1.41}}}, "r²SCAN": {"a_b_c_A": [5.266, 5.08, 5.081], "angles_deg": [90.0, 90.0, 99.6]}, "PBEsol": {"a_b_c_A": [5.241, 5.065, 5.083], "angles_deg": [90.0, 90.0, 99.7]}, "LDA": {"a_b_c_A": [5.187, 5.017, 5.045], "angles_deg": [90.0, 90.0, 99.7]}, "gap_eV": {"r²SCAN+rVV10": 4.42, "r²SCAN": 4.5, "PBEsol": 3.97, "LDA": 3.91, "HSE06": 5.61}, "last_filled_and_first_empty_levels'_shifts_from_the_polar_phase_eV": {"HSE06": [0.05, 0.13]}, "lowest_sites_found": [{"what": "anion vacancy", "bonded_sites": ["Al", "Al", "Hf"], "nearest_dopant_A": 2.0, "nearest_vacancy_A": 2.8}, {"what": "anion vacancy", "bonded_sites": ["Al", "Al", "Hf"], "nearest_dopant_A": 2.0, "nearest_vacancy_A": 2.8}, {"what": "anion vacancy", "bonded_sites": ["Al", "Hf", "Hf"], "nearest_dopant_A": 2.1, "nearest_vacancy_A": 5.5}]}, "antipolar orthorhombic (Pbca)": {"search": "PET-MAD relaxed 451 starts, of which 192 kept this phase, and r²SCAN+rVV10 refined 10.", "r²SCAN+rVV10": {"a_b_c_A": [5.137, 5.001, 5.001], "volume_per_cation_site_A3": 32.12, "by_element": {"Al": {"coordination": 4.8, "bond_A": 1.864, "bader_charge_e": 2.58}, "Hf": {"coordination": 6.5, "bond_A": 2.119, "bader_charge_e": 2.72}, "O": {"coordination": 3.1, "bond_A": 2.061, "bader_charge_e": -1.41}}}, "r²SCAN": {"a_b_c_A": [5.157, 5.018, 5.018]}, "PBEsol": {"a_b_c_A": [5.137, 5.003, 5.002]}, "LDA": {"a_b_c_A": [5.088, 4.959, 4.956]}, "gap_eV": {"r²SCAN+rVV10": 4.55, "r²SCAN": 4.61, "PBEsol": 3.99, "LDA": 3.97, "HSE06": 5.71}, "last_filled_and_first_empty_levels'_shifts_from_the_polar_phase_eV": {"HSE06": [-0.06, 0.12]}, "lowest_sites_found": [{"what": "anion vacancy", "bonded_sites": ["Al", "Al", "Hf"], "nearest_dopant_A": 2.0, "nearest_vacancy_A": 2.8}, {"what": "anion vacancy", "bonded_sites": ["Al", "Al", "Hf", "Hf"], "nearest_dopant_A": 2.2, "nearest_vacancy_A": 2.8}, {"what": "anion vacancy", "bonded_sites": ["Al", "Hf", "Hf", "Hf"], "nearest_dopant_A": 2.2, "nearest_vacancy_A": 2.8}]}, "tetragonal (P4₂/nmc)": {"search": "PET-MAD relaxed 371 starts, of which 255 kept this phase, and r²SCAN+rVV10 refined 15.", "r²SCAN+rVV10": {"a_b_c_A": [5.137, 4.98, 5.036], "volume_per_cation_site_A3": 32.2, "by_element": {"Al": {"coordination": 4.6, "bond_A": 1.849, "bader_charge_e": 2.59}, "Hf": {"coordination": 6.5, "bond_A": 2.121, "bader_charge_e": 2.72}, "O": {"coordination": 3.1, "bond_A": 2.058, "bader_charge_e": -1.42}}, "rms_shift_from_the_pure_phase_A": 0.41, "share_of_Hf_and_Zr_with_eight_bonds_of_those_that_vacancies_allow": 0.55}, "r²SCAN": {"a_b_c_A": [5.16, 4.99, 5.049]}, "PBEsol": {"a_b_c_A": [5.136, 4.979, 5.043]}, "LDA": {"a_b_c_A": [5.08, 4.94, 4.998]}, "gap_eV": {"r²SCAN+rVV10": 4.49, "r²SCAN": 4.49, "PBEsol": 3.98, "LDA": 3.98, "HSE06": 5.67}, "last_filled_and_first_empty_levels'_shifts_from_the_polar_phase_eV": {"HSE06": [-0.04, 0.1]}, "lowest_sites_found": [{"what": "anion vacancy", "bonded_sites": ["Al", "Al", "Al", "Hf"], "nearest_dopant_A": 2.0, "nearest_vacancy_A": 3.5}, {"what": "anion vacancy", "bonded_sites": ["Al", "Hf", "Hf", "Hf"], "nearest_dopant_A": 2.4, "nearest_vacancy_A": 3.5}, {"what": "anion vacancy", "bonded_sites": ["Al", "Hf", "Hf", "Hf"], "nearest_dopant_A": 2.4, "nearest_vacancy_A": 5.6}]}, "non-polar orthorhombic (Pbcn)": {"search": "PET-MAD relaxed 371 starts, of which 244 kept this phase, and r²SCAN+rVV10 refined 9.", "r²SCAN+rVV10": {"a_b_c_A": [5.59, 4.853, 5.124], "volume_per_cation_site_A3": 34.75, "by_element": {"Al": {"coordination": 4.8, "bond_A": 1.862, "bader_charge_e": 2.59}, "Hf": {"coordination": 5.7, "bond_A": 2.072, "bader_charge_e": 2.72}, "O": {"coordination": 2.8, "bond_A": 2.022, "bader_charge_e": -1.42}}}, "r²SCAN": {"a_b_c_A": [5.647, 4.843, 5.147]}, "PBEsol": {"a_b_c_A": [5.596, 4.859, 5.125]}, "gap_eV": {"r²SCAN+rVV10": 4.36, "r²SCAN": 4.48, "PBEsol": 3.99, "HSE06": 5.56}, "last_filled_and_first_empty_levels'_shifts_from_the_polar_phase_eV": {"HSE06": [-0.27, -0.24]}, "lowest_sites_found": [{"what": "anion vacancy", "bonded_sites": ["Al", "Al", "Hf"], "nearest_dopant_A": 2.0, "nearest_vacancy_A": 2.8}, {"what": "anion vacancy", "bonded_sites": ["Al", "Al", "Hf"], "nearest_dopant_A": 2.0, "nearest_vacancy_A": 5.2}, {"what": "anion vacancy", "bonded_sites": ["Al", "Al", "Hf"], "nearest_dopant_A": 2.0, "nearest_vacancy_A": 2.8}]}}, "r²SCAN+rVV10_structure_of_the_polar_phase": {"cell_A": [[10.406, 0.0, 0.0], [0.0, 9.906, 0.0], [0.0, 0.0, 10.034]], "fractional_positions": {"Al": "0.0048 0.0033 0.0075; 0.2254 0.4971 0.2693; 0.4519 0.2347 0.2959; 0.5216 0.4801 0.5163; 0.4696 0.7330 0.7157; 0.7529 0.4986 0.2569", "Hf": "0.0188 0.0064 0.5019; 0.9835 0.2406 0.2384; 0.9860 0.2250 0.7524; 0.0265 0.5066 0.0031; 0.0123 0.4961 0.5056; 0.9982 0.7442 0.2458; 0.9873 0.7449 0.7484; 0.2339 0.0112 0.2428; 0.2487 0.0016 0.7579; 0.2784 0.2729 0.0341; 0.2601 0.2474 0.5098; 0.2418 0.5152 0.7464; 0.2675 0.7364 0.0119; 0.2651 0.7289 0.4874; 0.5036 0.0187 0.0018; 0.5097 0.0005 0.4993; 0.4789 0.2470 0.7514; 0.5287 0.5348 0.9679; 0.4831 0.7397 0.2480; 0.7278 0.0129 0.2357; 0.7227 0.0021 0.7475; 0.7662 0.2512 0.9921; 0.7547 0.2487 0.4853; 0.7381 0.5160 0.7282; 0.7797 0.7527 0.0001; 0.7724 0.7516 0.4952", "O": "0.1420 0.1468 0.1205; 0.1063 0.1400 0.3719; 0.1382 0.1409 0.6313; 0.0910 0.0800 0.8729; 0.0924 0.3969 0.1712; 0.1806 0.4057 0.4245; 0.0719 0.4018 0.6784; 0.1951 0.4192 0.9244; 0.1590 0.6259 0.1417; 0.1029 0.6319 0.3801; 0.1373 0.6402 0.6269; 0.1184 0.6621 0.8847; 0.0916 0.8921 0.1240; 0.1746 0.8930 0.4018; 0.0829 0.9007 0.6689; 0.3959 0.1218 0.1457; 0.3525 0.1058 0.3869; 0.3861 0.0982 0.6374; 0.3456 0.1440 0.8857; 0.3473 0.3625 0.2042; 0.4345 0.3356 0.4504; 0.3165 0.3440 0.6820; 0.4429 0.3638 0.9312; 0.4105 0.6294 0.0948; 0.3529 0.6051 0.3443; 0.3988 0.5953 0.6040; 0.3720 0.6350 0.8541; 0.3310 0.8473 0.1779; 0.4297 0.8327 0.4210; 0.3239 0.8322 0.6649; 0.3490 0.9005 0.9190; 0.6431 0.1432 0.1074; 0.5950 0.1412 0.3593; 0.6340 0.1340 0.6134; 0.5985 0.1391 0.8668; 0.6615 0.4152 0.3900; 0.5765 0.4019 0.6695; 0.6900 0.4202 0.9136; 0.6465 0.6023 0.1463; 0.6400 0.6171 0.5570; 0.6073 0.6558 0.8264; 0.5720 0.8955 0.1548; 0.6672 0.8920 0.4011; 0.5675 0.8814 0.6629; 0.6649 0.9020 0.9212; 0.8946 0.1047 0.1077; 0.8500 0.1131 0.3618; 0.8851 0.1066 0.6124; 0.8403 0.1232 0.8563; 0.8199 0.3580 0.1672; 0.9230 0.3465 0.4104; 0.8250 0.3492 0.6563; 0.9467 0.3375 0.9268; 0.9088 0.6229 0.1130; 0.8453 0.6146 0.3562; 0.8892 0.6144 0.6171; 0.8654 0.6124 0.8673; 0.8291 0.8501 0.1693; 0.9317 0.8499 0.4144; 0.8245 0.8465 0.6687; 0.9279 0.8620 0.9185"}}, "notes_on_the_results": {"doubts": ["The cell that is listed as the polar phase is strongly distorted, and lies 30% of the way to the tetragonal phase. The other energies count from it.", "The cell that is listed as tetragonal is so only on average. It has distorted with the cell's own period, and only 55% of the Hf and Zr that could have eight bonds keep them. An undistorted tetragonal phase would lie higher.", "In LDA, the Pbcn phase relaxed to a structure nearer to the polar phase. It ended 0.39 Å rms from the pure polar phase, with 7 atoms over 0.7 Å from its sites, and 46% of the way to the tetragonal phase."]}, "run_times": ["one phase's search with PET-MAD, and its r²SCAN+rVV10 relaxations in our DFT code, 15 runs (93 atoms): 1,743 to 4,743 s each on 4 vCPUs (AMD EPYC).", "one phase's search with PET-MAD, and its r²SCAN+rVV10 relaxations in our DFT code, 5 runs (93 atoms): 3,786 to 7,662 s each on 8 vCPUs (AMD EPYC).", "tighter r²SCAN+rVV10 relaxations of the phases in our DFT code, 14 runs (93 atoms): 93 to 283 s each on 8 vCPUs (Intel Xeon).", "r²SCAN+rVV10 single points in our DFT code, with a search for lower electronic states and Bader charges (93 atoms): 1,059 s on 16 vCPUs (AMD EPYC).", "the phases, bands and saddle relaxed again in r²SCAN, in our DFT code, with steps from PET-MAD (93 atoms): 1,485 s on 8 vCPUs (AMD EPYC).", "tighter r²SCAN relaxations of the phases in our DFT code (93 atoms): 619 s on 8 vCPUs (AMD EPYC).", "r²SCAN single points in our DFT code, with a search for lower electronic states (93 atoms): 413 s on 16 vCPUs (AMD EPYC).", "the phases, bands and saddle relaxed again in PBEsol, in our DFT code, with steps from PET-MAD (93 atoms): 1,462 s on 8 vCPUs (AMD EPYC).", "tighter PBEsol relaxations of the phases in our DFT code (93 atoms): 431 s on 8 vCPUs (AMD EPYC).", "PBEsol single points in our DFT code, with a search for lower electronic states (93 atoms): 108 s on 16 vCPUs (AMD EPYC).", "the phases, bands and saddle relaxed again in LDA, in our DFT code, with steps from PET-MAD (93 atoms): 1,307 s on 8 vCPUs (AMD EPYC).", "tighter LDA relaxations of the phases in our DFT code (93 atoms): 138 s on 8 vCPUs (AMD EPYC).", "LDA single points in our DFT code, with a search for lower electronic states (93 atoms): 65 s on 16 vCPUs (AMD EPYC).", "HSE06 single points in our DFT code, with a search for lower electronic states (93 atoms): 60 s on one H200.", "r²SCAN+rVV10 single points in our DFT code, with a search for lower electronic states, 2 runs (93 atoms): 201 to 271 s each on 8 vCPUs (AMD EPYC).", "HSE06 single points in our DFT code, with a search for lower electronic states (93 atoms): 15 s on one H100."]}